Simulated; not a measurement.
{"film": "amorphous In–Ga–Zn oxide (In:Ga:Zn = 1:1:4)", "defect": "an added O₂ molecule", "series": "O₂ molecules in amorphous In–Ga–Zn oxide (In:Ga:Zn = 1:1:4), from site to site", "method": "Plane-wave PAW DFT in our DFT code, at the one k-point (¼, ¼, ¼) and at the film's own fixed lattice. r²SCAN found the structures, with the middle of a smooth cutoff at 330 eV in the searches and then at 540 eV. HSE06, DD-PBE0 and HISS are single points at those structures, at 510 eV. DD-PBE0 has 1/ε∞ = 0.272 of exact exchange, by the film's calculated ε∞, and HISS is a double range-separated hybrid. An even number of electrons was relaxed without spin, and then tested for a lower magnetic state in r²SCAN, but not in the hybrids. \"HSE06, relaxed\" is no single point, but has each structure converged again in HSE06. At each charge DFT relaxed starting structures about the site. Where a first round of those gave a form of the wanted sort, with an even number of electrons, a learned potential proposed more. The lowest form of that sort was taken, which needn't be the lowest in the cell. Where hops were searched, it then settled, step by step, into any lower minimum that it reaches with its charge kept, either over less than 0.2 eV or, if that minimum is no hop away, by a way no higher than its lowest hop. The film wasn't annealed about it. The two added O stay bonded: as a molecule at 0, a superoxide at −1 and a peroxide at −2. Unlike other even forms, the molecule was relaxed with spin, as a triplet, and has to keep at least 1.4 of its spin of 2 on its own atoms. Two separate added O may lie lower, and so may the charge −4, as two oxide ions. The first starts lay within about 3.5 Å of the chosen O, and were followed wherever they relaxed to. No dispersion correction was added, which would lower a molecule's energy in the film. Its turning and rattling are treated as harmonic vibrations, which is crude in a wide void. A formation energy has the Fermi level at the same method's conduction edge, counts O from ½O₂ at rest, and has Kumagai and Oba's correction for a charge's images. A level (q/q′) is the Fermi level at which those charges' lowest forms tie. Unless they say otherwise, levels are counted from the same method's conduction edge in the perfect cell, with its atoms at rest, so a positive one is in the band. The valence edge is that cell's highest filled level, and a level under it means that the holes would rather be in the band. Two charges' forms may lie at different places, and what is calculated from both then includes the energy of that move. The edges are from a 2×2×2 mesh through Γ. Electrons that spread over more than a quarter of the atoms are the band's, and give no value. Atoms' charges and spins, lengths and harmonic wavenumbers are r²SCAN's, the last with all but the defect's own atoms held. A free energy adds the ideal gases, those atoms' modes and an O₂'s spin states, less the chosen O's three modes for each O of the film that those atoms include or replace, and no other change in the film's vibrations or edges. To see whether the glass itself had relaxed, each of r²SCAN's forms was undone and relaxed, which can miss a gain. A form one hop away wasn't, and may include one. It's the end of a hop that was recorded, and others may end lower. In, Ga and Zn count as bonded to O, F or N within 2.65, 2.35 and 2.5 Å, and to Cl within 0.35 more. Two anions are bonded within 2.1 Å, or 2.3 with Cl. A metal's count of O leaves out an added O₂. Its bond to O is broken or made if it passes that length by 0.15 Å on both sides. Coordinates are in Å from the middle of the defect's anions, or from the O that has most of a lone hole, as are a form's distances to the chosen site and to other forms. The film's change leaves out any atom that is added or taken out, with its bonds.", "film's_making": "The film is modelled by 6 cubic, periodic and stoichiometric cells of 156 atoms, with no surface and no hydrogen of their own. A learned potential cooled each from a melt, at 10 K/ps from 1,900 to 700 K, at no pressure. 2 more of this film's cells were dropped for beginning to crystallise. r²SCAN relaxed the cells to zero pressure, though a cube keeps a shear stress of about 1 GPa, and aged them: it put a vacancy (neutral, and +2) or a proton at each O, or a hydride beside each metal atom, relaxed, undid that and relaxed again, and kept any form that was over 0.04 eV lower with no O–O or metal–metal bond. A wider search can still find lower ones. A sputtered or ALD film isn't made so, and its structure may differ.", "known_errors": "At 30 sites of ten such defects in three compositions, r²SCAN's search was repeated with up to twice the starts and other random shakes. Of their 55 forms, 51 kept their energy within 0.05 eV. The other four differed by 0.3 to 0.5 eV (20 to 35% of r²SCAN's mean gap), two each way, so a search can miss a lower form. In cells four times as large, relaxed again in r²SCAN at the lower cutoff and with no new search, 55 formation energies moved by 0.13 eV, and 39 levels by 0.12 (root mean squares; both about 9% of that gap). Those of charged added O, of two holes and of two trapped electrons moved by up to 0.5. At the same structures, 16 r²SCAN levels differed in VASP by 0.04 eV, and 47 formation energies by 0.08 (root mean squares; 3 and 6% of that gap). From each method's conduction edge, 27 two-electron levels of added O, and of N, F or Cl in an O's place, lay on average 0.60 eV higher in r²SCAN than in the RPA with G₀W₀'s edge, and 0.42 higher in HSE06 (20 and 14% of G₀W₀'s gap). DD-PBE0's and HISS's differed from the RPA's by 2 and 4% of it (root mean squares).", "lab_check": "No energy or level of this defect in an amorphous film was compared with a measurement, so those and their trends with composition are unchecked. We found no sound measured energy of a peroxide of In, Ga or Zn. In crystals, the enthalpies of making Li₂O₂, SrO₂ and BaO₂ from their metals' oxides and O₂ were compared with measured ones, at 298 K and with r²SCAN's harmonic modes. HSE06's were too high by 0.29 eV for each added O (a root mean square; 49% of their size), which misses our bar of 0.2 eV, DD-PBE0's by 49%, HISS's by 41% and r²SCAN's by 27%. HSE06's changes between metals were off by 17% of the measured changes, within our bar of 50%. HSE06's gap of amorphous InGaZnO₄ is 21% under measured ones, and DD-PBE0's and HISS's are 8 to 9% over.", "cell": {"atoms": "In12 Ga12 Zn48 O84", "side_Å": 12.51, "film's_density_g/cm³": 5.7}, "site": "cell 6, site 115, an O that was chosen beside its cell's widest void", "cell's_gap_eV": {"r²SCAN": 1.17, "HSE06": 2.35, "DD-PBE0": 3.26, "HISS": 3.24, "HSE06, relaxed": 2.42}, "calculated_static_permittivity_in_the_correction": 12.2, "charges": [{"charge": "0", "starting_structures": "28, of which 2 shared their charge with a band, or had another spin on the molecule", "it_is": "a triplet O₂ molecule", "bonds": ["O–O at 1.216 Å"], "its_anions": [{"atom": "O", "its_metals_(and_how_many_O_each_has)": "Zn at 2.44 Å (3 O)", "Bader_charge_e": -0.08, "spin": 0.89}, {"atom": "O", "its_metals_(and_how_many_O_each_has)": "none", "Bader_charge_e": -0.11, "spin": 0.86}], "from_the_chosen_site_Å": 2.22, "film's_change": {"furthest_move": "O by 0.57 Å", "move_over_0.5_Å": "2 O and 1 Zn", "bonds_broken": "1 Zn–O", "bonds_made": "1 Ga–O"}, "atoms_within_3.5_Å_xyz": "O -0.50 0.28 -0.20; O 0.50 -0.28 0.20; O 0.48 -1.49 -2.18; O 0.97 2.55 -0.36; Zn -0.47 2.31 -1.57; O -0.06 1.35 2.59; Ga -1.19 -0.10 2.73; O -2.58 -0.13 1.50; Zn 1.42 -2.52 -0.85; Zn -3.01 -0.18 -0.38; In 1.88 1.69 1.83; O -0.47 -1.80 2.54; O -2.32 -0.06 -2.21; O 2.43 -0.44 2.18; Ga -1.27 -1.43 -2.75; Ga 1.36 -1.95 2.51; Zn 2.47 1.84 -1.59", "its_own_atoms'_wavenumbers_cm⁻¹": [1470, 232, 194, 143, 122, 100], "formation_energy_eV": {"r²SCAN": 0.58, "HSE06": 1.1, "DD-PBE0": 1.09, "HISS": 1.03, "HSE06, relaxed": 1.07}, "to_add_for_a_free_energy_eV": {"against": "0.2 bar of O₂", "100 °C": 0.63}}, {"charge": "−1", "starting_structures": "14", "it_is": "a superoxide ion", "bonds": ["O–O at 1.329 Å"], "its_anions": [{"atom": "O", "its_metals_(and_how_many_O_each_has)": "Zn at 2.11 Å (3 O), Zn at 2.46 Å (4 O)", "Bader_charge_e": -0.4, "spin": 0.47}, {"atom": "O", "its_metals_(and_how_many_O_each_has)": "Zn at 2.36 Å (4 O), In at 2.40 Å (5 O)", "Bader_charge_e": -0.43, "spin": 0.42}], "from_the_chosen_site_Å": 2.11, "film's_change": {"furthest_move": "O by 0.64 Å", "move_over_0.5_Å": "2 O and 1 Zn", "bonds_broken": "2 Zn–O", "bonds_made": "1 Ga–O and 1 Zn–O"}, "its_own_atoms'_wavenumbers_cm⁻¹": [1135, 400, 267, 231, 214, 164], "highest_filled_Kohn–Sham_level,_where_it's_over_the_valence_edge_and_lies_at_the_defect,_from_the_conduction_edge_eV": {"r²SCAN": -0.89, "HSE06": -2.18, "HSE06, relaxed": -2.01}, "formation_energy_eV": {"r²SCAN": -0.14, "HSE06": 0.04, "DD-PBE0": -0.37, "HISS": -0.53, "HSE06, relaxed": 0.01}, "of_which_the_images'_correction_in_r²SCAN_eV": 0.09, "to_add_for_a_free_energy_eV": {"against": "0.2 bar of O₂", "100 °C": 0.7}}, {"charge": "−2", "starting_structures": "40", "it_is": "a peroxide ion", "bonds": ["O–O at 1.476 Å"], "its_anions": [{"atom": "O", "its_metals_(and_how_many_O_each_has)": "Ga at 2.06 Å (4 O), In at 2.29 Å (5 O)", "Bader_charge_e": -0.72}, {"atom": "O", "its_metals_(and_how_many_O_each_has)": "Zn at 1.96 Å (3 O), Zn at 2.00 Å (4 O)", "Bader_charge_e": -0.7}], "from_the_chosen_site_Å": 2.53, "film's_change": {"furthest_move": "Zn by 0.97 Å", "move_over_0.5_Å": "4 Zn and 2 O", "bonds_broken": "4 Zn–O", "bonds_made": "1 In–O and 3 Zn–O"}, "atoms_within_3.5_Å_xyz": "O 0.46 -0.18 0.55; O -0.46 0.18 -0.55; Ga -0.66 -0.16 2.28; Zn -0.18 1.87 -1.51; Zn -2.43 -0.17 -0.59; In 2.02 1.33 1.26; O -2.30 -0.50 1.44; O 1.00 -1.54 -2.16; O 1.46 2.41 -0.62; O 0.40 1.36 2.65; Zn 1.77 -2.46 -0.72; Ga -0.75 -1.50 -2.73; O -2.03 -0.22 -2.58; O -0.11 -1.92 2.67", "its_own_atoms'_wavenumbers_cm⁻¹": [864, 517, 371, 344, 278, 241], "highest_filled_Kohn–Sham_level,_where_it's_over_the_valence_edge_and_lies_at_the_defect,_from_the_conduction_edge_eV": {"r²SCAN": -0.38, "HSE06": -1.56, "DD-PBE0": -2.48, "HISS": -2.55, "HSE06, relaxed": -1.43}, "formation_energy_eV": {"r²SCAN": -0.23, "HSE06": -0.29, "DD-PBE0": -1.11, "HISS": -1.38, "HSE06, relaxed": -0.36}, "of_which_the_images'_correction_in_r²SCAN_eV": 0.45, "to_add_for_a_free_energy_eV": {"against": "0.2 bar of O₂"}}], "between_the_charges'_forms_in_r²SCAN_Å": {"0 and −1": 0.1, "0 and −2": 0.5, "−1 and −2": 0.6}, "levels_from_the_conduction_edge_eV": {"(0/−2)": {"r²SCAN": -0.4, "HSE06": -0.7, "DD-PBE0": -1.1, "HISS": -1.2, "HSE06, relaxed": -0.71}, "(0/−1)": {"r²SCAN": -0.72, "HSE06": -1.06, "DD-PBE0": -1.46, "HISS": -1.56, "HSE06, relaxed": -1.06}, "(−1/−2)": {"r²SCAN": -0.09, "HSE06": -0.33, "DD-PBE0": -0.73, "HISS": -0.84, "HSE06, relaxed": -0.36}}, "correlation_energy_U,_the_second_electron's_level_less_the_first's_eV": {"r²SCAN": 0.64, "HSE06": 0.73, "DD-PBE0": 0.73, "HISS": 0.72, "HSE06, relaxed": 0.7}, "stablest_of_these_charges_at_the_conduction_edge,_before_any_hop": {"r²SCAN": "−2", "HSE06": "−2", "DD-PBE0": "−2", "HISS": "−2", "HSE06, relaxed": "−2"}, "those_methods_agree_on_it": true, "note_on_the_runs": "A run of rough relaxations has up to four, with the time of all and the steps of the longest.", "run_times": ["rough r²SCAN relaxations of a search, in our DFT code, 7 runs (158 atoms): 343 to 1,868 s each on 8 vCPUs (AMD EPYC, Intel Xeon).", "rough r²SCAN relaxations of a search, in our DFT code, 29 runs (156 to 158 atoms): 109 to 1,145 s each on 4 vCPUs (AMD EPYC, Intel Xeon).", "relaxations with a learned potential, and not DFT, 2 runs (158 atoms): 7 to 8 s each on one shared H100.", "r²SCAN relaxation and single point, in our DFT code (158 atoms): 1,087 s on 16 vCPUs (Intel Xeon).", "single points in HSE06, DD-PBE0, HISS, with the search for lower states, in our DFT code, 3 runs (158 atoms): 41 to 259 s each on one H100.", "HSE06 relaxation and single point, in our DFT code, 3 runs (158 atoms): 28 to 78 s each on one H100.", "r²SCAN force constants by finite differences, in our DFT code, 4 runs (156 to 158 atoms): 455 to 1,077 s each on 8 vCPUs (AMD EPYC, Intel Xeon).", "r²SCAN relaxation and single point, in our DFT code, 2 runs (158 atoms): 212 to 592 s each on 8 vCPUs (Intel Xeon).", "the molecule O₂ in each method, in our DFT code (2 atoms): 50 s on one H200.", "r²SCAN relaxation and single point, in our DFT code (156 atoms): 14 s on one H200.", "single points in HSE06, DD-PBE0, HISS, with the search for lower states, in our DFT code (156 atoms): 43 s on one H200.", "HSE06 relaxation and single point, in our DFT code (156 atoms): 23 s on one H200.", "single points in r²SCAN, HSE06, DD-PBE0, HISS, with the search for lower states, in our DFT code (156 atoms): 92 s on one H200.", "single points in HSE06, with the search for lower states, in our DFT code (156 atoms): 33 s on one H200."]}